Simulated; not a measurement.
{"formula": "NiAgAu2", "space_group": "P4/mmm", "property": "plasma frequency and Fermi velocity", "method": {"name": "r²SCAN", "program": "The DFT code and BoltzTraP2 26.3.1", "known_error": "In our tests on 28 metals, its plasma frequencies missed the measured ones by 13% in the median and were mostly too high, most of all in the magnets Fe and FeSn, at 1.7 and 2.6 times the measured."}, "notes": ["BoltzTraP2 interpolated the bands from 2669 irreducible k-points. The sums over the Fermi surface are at 300 K, without spin–orbit coupling. The plasma frequency is Drude's, unscreened. All electrons are taken to have one mean free path λ, which isn't calculated. Correlations that make electrons heavier are left out.", "These are the figures of the magnetic order that is given, and can change much with that order."], "caution": "The crystal's structure or ground state is in some doubt; see the notes after the results.", "structure": {"cell": {"a": 2.92, "c": 7.355}, "sites": [["Ni", "1a", 0, 0, 0], ["Ag", "1b", 0, 0, 0.5], ["Au", "2h", 0.5, 0.5, 0.2222]], "relaxed_in": "r²SCAN", "starting_structure": "a calculated one from the Alexandria database"}, "values": {"plasma_frequency_eV": 3.56, "rms_fermi_velocity_1e5_m_per_s": 5.08, "resistivity_times_mean_free_path_1e-16_ohm_m2": 23.8, "lowest_plasma_frequency_eV": 3.35, "highest_plasma_frequency_eV": 3.66, "resistivity_times_mean_free_path_along_best_axis_1e-16_ohm_m2": 21.6, "resistivity_times_mean_free_path_along_worst_axis_1e-16_ohm_m2": 29.9}, "ground_state": {"method": "r²SCAN", "program": "dft", "energy_above_hull_meV_per_atom": 74, "magnetic_order": "antiferromagnetic"}, "notes_on_the_results": {"notes": ["The plasma frequency is 3.66 eV in the ab plane and 3.35 along c, with a root mean square of 3.56. On their own k-mesh, these sums have 0.29 states per eV and atom at the Fermi level.", "The resistivity times λ is 21.6 × 10⁻¹⁶ Ω m² in the ab plane and 29.9 along c, with a harmonic mean of 23.8.", "The remaining notes are on the crystal's structure and ground state.", "Only some starts reach its moments, and DFT often gives such a metal moments that the real one lacks, so this one's may not be real."]}, "run_times": {"this_property": ["r²SCAN single point with band energies, 14 runs (8 atoms, 1,728 k-points, spin-polarised): from 21 s (bands at 65 k-points) to 50 s (bands at 320 k-points) on 16 vCPUs, summing to 8.1 min.", "BoltzTraP2, band interpolation and Boltzmann transport, 5 runs (8 atoms): from 26 s (22 bands, 387 irreducible k-points) to 99 s (22 bands, 2,669 irreducible k-points) on 4 vCPUs (AMD EPYC), summing to 3.9 min.", "Together these used 2.4 vCPU-hours."]}}